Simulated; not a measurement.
{"formula": "SrSc2O4", "space_group": "Pnma", "property": "point defect", "of": {"defect": "interstitial Sr"}, "method": {"name": "HSE06 supercell at one k-point, with the atoms held where r²SCAN left them after a search in PBEsol, and corrected for its size", "program": "VASP 6.6.1, with our DFT code for the band gap and the permittivities, and pydefect 0.10.1 for the correction"}, "notes": ["Charges from +2 to 0 were calculated, in a supercell of 84 atoms whose images lie 9.6 Å apart. There, at one mean-value k-point, away from Γ, VASP relaxed nine defect structures with PBEsol, and then, with r²SCAN, the best at each charge that the defect held. A relaxation stops, often at its first step in the second functional, once it is predicted to gain under 4 meV more in the first or 8 meV in the second, and that gain is counted. One that runs out of steps may have up to 50 meV left. The size correction (after Kumagai and Oba) uses a static permittivity of 16 to 21 by axis.", "Only its likeliest places were calculated, so a lower one may have been missed. Only the nearest neighbours are listed, so longer bonds may be left out.", "The remaining notes are on the crystal's structure and ground state.", "The gap in r²SCAN is typically 20 to 30% too narrow, by our tests."], "caution": "Some of these results are doubtful; see the notes after them.", "structure": {"cell": {"a": 9.696, "b": 3.186, "c": 11.295}, "sites": [["Sr", "4c", 0.2447, 0.25, 0.1537], ["Sc", "4c", 0.0697, 0.25, 0.39], ["Sc", "4c", 0.0787, 0.25, 0.8939], ["O", "4c", 0.0745, 0.25, 0.5737], ["O", "4c", 0.2925, 0.25, 0.8403], ["O", "4c", 0.3835, 0.25, 0.5205], ["O", "4c", 0.4782, 0.25, 0.2834]], "relaxed_in": "r²SCAN", "starting_structure": "a calculated one from the Alexandria database"}, "values": {"host_band_gap_eV": 5.15, "stable_charges": [2, 1, 0], "further_charges_may_be_stable": true, "transition_levels": [{"charges": "+2/+1", "above_valence_band_eV": null, "below_conduction_band_eV": null}, {"charges": "+1/0", "above_valence_band_eV": null, "below_conduction_band_eV": null}]}, "ground_state": {"method": "r²SCAN", "program": "our DFT code", "energy_above_hull_meV_per_atom": 0, "magnetic_order": "none"}, "notes_on_the_results": {"notes": ["VASP then ran HSE06 on three of the defect's structures and on the perfect cell, with the atoms held. Those are the states that were stable in r²SCAN or might become so, and the hybrid hasn't tested any other charge. The valence-band top is the perfect cell's highest level, moved by r²SCAN's step from its k-point to the true top, and the gap of 5.2 eV is HSE06's by our DFT code.", "A carrier is widely spread in the hybrid. In so small a cell its exchange with itself and the size correction then make its level too deep, so that isn't settled.", "As the Fermi level rises through the gap, the defect's charge goes from +2 to +1, then 0. (+2/+1) isn't settled, and came out 4.69 eV above the valence-band top and 0.46 eV below the conduction-band bottom. (+1/0) isn't settled, and came out 5.01 eV above the valence-band top and 0.14 eV below the conduction-band bottom. No negative state was found to be stable in the gap.", "Counting from the valence-band top, the study from r²SCAN's energies, in the same gap, has (+2/+1) at 4.90 eV; (+1/0) at 5.12 eV.", "At a charge of +2, it has 5 O at 2.14 to 2.47 Å and 1 Sc at 2.56 Å. At a charge of +1, with one unpaired electron and 50% of the atoms' spin on one Sc and three Sr, it has 4 O at 2.16 to 2.35 Å and 1 Sc at 2.57 Å. At a charge of 0, it has 4 O at 2.18 to 2.33 Å and 1 Sc at 2.56 Å.", "At a charge of 0 a carrier has a wide orbital, which in so small a cell gains up to 0.12 eV too much by exchange with itself, so it may be bound that much less.", "No run was made at a negative charge, since the search stops where PBEsol shows no level of the defect's own for more electrons, so such a state isn't ruled out. Not every starting structure settled in the search for a distortion that traps an electron at a charge of +2, so a lower state at a charge of +1 may have been missed.", "HSE06 often makes so wide a gap too narrow, by a few tenths of an eV or, in the widest, by over 2 eV, so levels may lie further from one edge or both than is given, and one just inside the true gap may be missed.", "The remaining notes are on the crystal's structure and ground state.", "Only estimates put some other structures of this formula higher, so one may still be lower. They rest partly on a stored DFT result in ABINIT's r²SCAN, shifted by a fit to the scale of our DFT code's r²SCAN, and partly on a structure that a learned potential relaxed, and DFT didn't."], "on_the_method": {"known_error": "This sort of defect wasn't checked systematically, but donors' levels deeper than 0.1 eV were 0.3 eV from measured ones on average, and anion vacancies' 0.5 eV."}}, "run_times": {"this_property": ["Our DFT code, r²SCAN single point (28 atoms, 24 k-points): 12 s on 4 vCPUs (AMD EPYC).", "Our DFT code, HSE06 single point with band energies (28 atoms, 24 k-points, bands at 1 k-point): 1.9 min on 16 vCPUs (AMD EPYC).", "Our DFT code, r²SCAN single point with band energies (28 atoms, 81 k-points, bands at 4 k-points): 7 s on 16 vCPUs (AMD EPYC).", "Our DFT code, r²SCAN DFPT Γ-point phonons, permittivity and Born charges with their ground state (28 atoms, 24 k-points, further k-points of its own for the field's response): 60 s on 16 vCPUs (AMD EPYC).", "pydefect, finite-size charge corrections, 16 runs: 2 to 8 s each on 4 vCPUs (AMD EPYC), summing to 56 s.", "Its runs, timed or not, include those on the perfect crystal, and the semilocal search for the defect's structures."]}}